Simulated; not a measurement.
{"formula": "TiIrAs", "space_group": "F-43m", "property": "large polarons", "method": {"name": "r²SCAN, by Fröhlich's model and Feynman's solution of it, from the band masses, the Born charges and the vibrations at Γ", "program": "dft", "known_error": "In our tests on six simple semiconductors and halides, the electrons' coupling lay within 20% of the value that follows from measurements in five (listed by Devreese, arXiv:cond-mat/0004497) and was half of it in CuCl (whose measured phonon we took from memory), and holes, edges of d or f bands and compounds of Pb, Bi or Po weren't tested."}, "notes": ["Spin–orbit coupling is left out. Where an edge is made of the levels of Ir or As, other than s levels, it can change that carrier's mass severalfold, and the other values change with the mass.", "Masses are in electron masses, at the polar phonons' energy from each band edge, and α is the Fröhlich coupling. The model leaves out short-range forces, which can trap a carrier whatever its α.", "The remaining notes are on the crystal's structure and ground state.", "The gap in r²SCAN is typically 20 to 30% too narrow, by our tests.", "With spin–orbit coupling a gap in r²SCAN is usually too narrow, so it needn't be nearer the real one than the gap without."], "caution": "Some of these results are doubtful; see the notes after them.", "structure": {"cell": {"a": 5.901}, "sites": [["Ti", "4a", 0, 0, 0], ["Ir", "4c", 0.25, 0.25, 0.25], ["As", "4b", 0.5, 0.5, 0.5]], "relaxed_in": "r²SCAN", "starting_structure": "a calculated one from the Open Quantum Materials Database"}, "values": {"electron_frohlich_coupling": null, "electron_polaron_binding_meV": null, "electron_polaron_mass_m_e": null, "hole_frohlich_coupling": 0.326, "hole_polaron_binding_meV": 11, "hole_polaron_mass_m_e": 0.82, "mean_longitudinal_polar_phonon_meV": 34}, "ground_state": {"method": "r²SCAN", "program": "dft", "energy_above_hull_meV_per_atom": 0, "magnetic_order": "none"}, "notes_on_the_results": {"notes": ["ε∞ is 16.93 and ε₀ is 24.2, and 1/ε∞ − 1/ε₀, as a mean over directions, is 0.0177. The longitudinal polar modes that screen most lie between 26 and 36 meV.", "Electrons, at Γ: the conductivity mass is 0.25, and α uses ⟨√m⟩² = 0.25. Summed over the polar modes, α is 0.18, and with a mean phonon of 34 meV the length √(ħ/2mω) is 21.1 Å. The polaron is bound by 6.1 meV, and its mass is 0.26. None of these numbers for the electrons counts as a value, since in r²SCAN another valley at X, or a flat stretch of the band, lies within 0.05 eV of their edge, and the model leaves that out.", "Holes, at Γ: the conductivity mass is 0.77, and α uses ⟨√m⟩² = 0.84, over 3 bands. Summed over the polar modes, α is 0.33, and with a mean phonon of 34 meV the length √(ħ/2mω) is 11.6 Å. The polaron is bound by 11.0 meV, and its mass is 0.82. With the band's anisotropy, the coupling is taken to add to the polaron's mass as α = 0.37 would in a round band. By direction and band, the masses run from about 0.16 to 4.4 or more, so one mass stands for them only roughly.", "With so narrow a calculated gap, ε∞ and a light band's mass can be far off, and the polarons' values with them."]}, "run_times": {"this_property": ["r²SCAN DFPT Γ-point phonons, permittivity and Born charges with their ground state (3 atoms, 432 k-points, further k-points of its own for the field's response): 19 s on 4 vCPUs (AMD EPYC).", "r²SCAN single point with band energies, 3 runs (3 atoms, 6×6×6 k-mesh): from 4 s (bands at 4 k-points) to 7 s (bands at 49 k-points) on 4 vCPUs (AMD EPYC), summing to 16 s.", "Together these used 2.3 vCPU-minutes."]}}